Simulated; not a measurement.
{"formula": "SiB6", "space_group": "Pm-3m", "property": "the elastic constants, and the bulk, shear and Young's moduli", "method": {"name": "small strains, starting from the crystal as relaxed in MS2", "program": "VASP 6.6.1", "run_in": "MS2", "as_run": ["VASP strained the relaxed crystal, in MS2."], "by_quantity": ["elastic constant C₁₁, elastic constant C₁₂, elastic constant C₁₃, elastic constant C₃₃, elastic constant C₄₄, elastic constant C₆₆: MS2; from a calculation that gave no moduli"], "in_general": "The cell is strained slightly along each independent direction, its atoms are relaxed, and the elastic constants are read from the stresses, in the ground state's own method and magnetic order. The moduli are Hill's means for a dense polycrystal at 0 K. They say how a perfect crystal gives at first, and nothing of when it yields or breaks. Our DFT code, VASP or ABINIT gives the forces and stresses, and our own scripts fit the constants to them. Outside our DFT code they also relax the atoms, and they correct VASP's stress for its cutoff."}, "notes": ["VASP strained the relaxed crystal, in MS2."], "caution": "Some of these results are doubtful; see the notes after them.", "values": {"bulk_modulus_in_GPa": null, "shear_modulus_in_GPa": null, "Young's_modulus_in_GPa": null}, "structure": {"cell": {"a": 4.111}, "sites": [["Si", "1a", 0, 0, 0], ["B", "6f", 0.2, 0.5, 0.5]], "relaxed_in": "MS2", "starting_structure": "a calculated one from the Materials Project"}, "notes_on_the_results": {"notes": ["Elastic constants in GPa (atoms relaxed under strains of about 1%): C₁₁ = 440, C₁₂ = 18.2, C₄₄ = −11.8.", "The crystal is mechanically unstable, and has no moduli: the strain ε₆ lowers its energy."], "on_the_method": {"caveats": ["The crystal is mechanically unstable, and has no moduli: the strain ε₆ lowers its energy.", "This cubic structure comes from an early report, and calculations find it mechanically unstable. Real SiB₆ is a far larger, disordered orthorhombic crystal."]}}, "run_times": {"this_calculation": ["The learned potential PET-OMat, finite-difference Hessian to precondition DFT's relaxation, 2 runs (7 atoms): 8 s each on 4 vCPUs (AMD EPYC).", "VASP, MS2 relaxation in a fixed cell for the elastic constants, 2 runs (7 atoms, 17×17×17 k-mesh, 3 steps): 2.7 to 3.8 min each on 16 vCPUs (AMD EPYC).", "Together these used 1.7 vCPU-hours."]}}